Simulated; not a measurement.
{"formula": "SrCa2Ag2Al7", "space_group": "R-3m", "property": "relaxed structure and formation energy", "method": {"name": "r²SCAN", "program": "dft", "known_error": "On alloys and other crystals with few anions or none in our tests, it missed measured formation enthalpies by 0.05 eV per atom and volumes by 1.5% on average. Its competing phases and elements may have used any of our builds. Put on one zero, their energies agreed within 0.13 meV per atom in nine of ten, but about one magnetic run in fifty ended in another state."}, "notes": ["A learned potential took the relaxation's first steps, and DFT finished it. No distortion of lower symmetry was looked for, except any that an order of spins or orbitals brings, so the crystal may be unstable against one.", "The hull is built from a list of measured and predicted phases of these elements, in the same method. Most of those were relaxed by a learned potential and then loosely by DFT, which in a few left the potential's cell as it was.", "In our tests the cohesive energies of 22 transition metals missed by 0.4 eV per atom on average, and a compound carries its elements' errors in proportion.", "The states at the Fermi level are averaged over about 0.1 eV.", "A label such as Al1 counts that element's sites, in the structure's order.", "The formation energy is relative to fcc Sr (ferromagnetic in r²SCAN, unlike the real metal; the moments lower that metal by about 8 meV per Sr atom), fcc Ca, fcc Ag and fcc Al.", "Our list of phases has no other structure of this formula, so none was compared."], "values": {"formation_energy_eV_per_atom": -0.341, "energy_above_hull_meV_per_atom": 0, "cohesive_energy_eV_per_atom": 3.41, "band_gap_eV": 0.0, "states_at_fermi_level_per_eV_per_atom": 0.38, "unenhanced_sommerfeld_coefficient_mJ_per_K2_per_mol_of_atoms": 0.9, "density_g_per_cm3": 3.83, "volume_Å3_per_atom": 20.67, "magnetic_order": "none", "dimensions_of_bonding": 3, "is_polar": false, "nearest_neighbours_Å": {"Ag–Al": 2.72, "Al–Al": 2.78, "Ca–Al": 3.27, "Sr–Ag": 3.27}, "neighbours": {"Sr": "6 Ag at 3.27 Å, 12 Al at 3.59 Å and 2 Ca at 3.85 Å", "Ca": "12 Al (6 at 3.27, 3 at 3.30 and 3 at 3.32 Å), 3 Ca at 3.49 Å and 1 Sr at 3.85 Å", "Ag": "6 Al (3 at 2.72 and 3 at 2.79 Å), 3 Sr at 3.27 Å and 3 Ag at 3.27 Å", "Al1": "6 Al at 2.81 Å and 6 Ca at 3.32 Å [icosahedron]", "Al2": "2 Ag at 2.72 and 2.79 Å, 5 Al (2 at 2.78, 1 at 2.81 and 2 at 2.88 Å), 3 Ca (2 at 3.27 and 1 at 3.30 Å) and 2 Sr at 3.59 Å [icosahedron]"}, "lowest_mixture_of_other_formulas": [{"formula": "CaAl2", "space_group": "Fd-3m", "share_of_atoms": 0.5, "formation_energy_eV_per_atom": -0.363, "structure_is_from": "the Materials Project"}, {"formula": "SrAg2Al3", "space_group": "P6/mmm", "share_of_atoms": 0.5, "formation_energy_eV_per_atom": -0.302, "structure_is_from": "Alexandria"}], "energy_above_that_mixture_meV_per_atom": -9}, "structure": {"cell": {"a": 5.657, "c": 26.843}, "sites": [["Sr", "3a", 0, 0, 0], ["Ca", "6c", 0, 0, 0.1435], ["Ag", "6c", 0, 0, 0.3358], ["Al", "3b", 0, 0, 0.5], ["Al", "18h", 0.1636, 0.8364, 0.2509]], "relaxed_in": "r²SCAN", "before_relaxation": {"source": "a calculated one from the Open Quantum Materials Database", "space_group": "R-3m", "cell": {"a": 5.677, "c": 26.863}, "sites": [["Sr", "3a", 0, 0, 0], ["Ca", "6c", 0, 0, 0.1431], ["Ag", "6c", 0, 0, 0.3357], ["Al", "3b", 0, 0, 0.5], ["Al", "18h", 0.1634, 0.8366, 0.2503]]}}, "notes_on_the_results": {"notes": ["The relaxed crystal is itself among the listed phases, one from OQMD.", "No moments survive from a start with parallel spins."]}, "run_times": {"relaxation_and_ground_state": ["The learned potential PET-MAD, first guess at the structure, which DFT may not use (12 atoms): 13 s on 4 vCPUs (AMD EPYC).", "r²SCAN single point, 4 runs (12 atoms): from 8 s (196 k-points, light settings) to 19 s (392 k-points) on 4 vCPUs (AMD EPYC), summing to 53 s.", "r²SCAN relaxation (12 atoms, 196 k-points, 5 steps): 9 s on 16 vCPUs (AMD EPYC).", "r²SCAN single point with band energies (12 atoms, 196 k-points, bands at 98 k-points): 8 s on 16 vCPUs (AMD EPYC).", "Together these used 8.9 vCPU-minutes."]}}